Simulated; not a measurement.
{"formula": "Ba2TiO4", "space_group": "I4/mmm", "property": "large polarons", "method": {"name": "r²SCAN, by Fröhlich's model and Feynman's solution of it, from the band masses, the Born charges and the vibrations at Γ", "program": "dft", "known_error": "In our tests on six simple semiconductors and halides, the electrons' coupling lay within 20% of the value that follows from measurements in five (listed by Devreese, arXiv:cond-mat/0004497) and was half of it in CuCl (whose measured phonon we took from memory), and holes, edges of d or f bands and compounds of Pb, Bi or Po weren't tested."}, "notes": ["The remaining notes are on the crystal's structure and ground state.", "The gap in r²SCAN is typically 20 to 30% too narrow, by our tests."], "caution": "Some of these results are doubtful; see the notes after them.", "values": {"electron_frohlich_coupling": null, "electron_polaron_binding_meV": null, "electron_polaron_mass_m_e": null, "hole_frohlich_coupling": null, "hole_polaron_binding_meV": null, "hole_polaron_mass_m_e": null, "mean_longitudinal_polar_phonon_meV": null}, "structure": {"cell": {"a": 4.006, "c": 13.346}, "sites": [["Ba", "4e", 0, 0, 0.3554], ["Ti", "2a", 0, 0, 0], ["O", "4c", 0, 0.5, 0], ["O", "4e", 0, 0, 0.1478]], "relaxed_in": "r²SCAN", "starting_structure": "a calculated one from the Alexandria database"}, "ground_state": {"method": "r²SCAN", "program": "dft", "energy_above_hull_meV_per_atom": 15, "magnetic_order": "none"}, "notes_on_the_results": {"notes": ["A vibration at Γ is imaginary, at 126i cm⁻¹, so the crystal would distort. That vibration's kinetic energy is 51% O and 49% Ti. The model can't be solved with that vibration. ε∞, which doesn't depend on the vibrations, is 4.75.", "The remaining notes are on the crystal's structure and ground state.", "The crystal lies 15 meV per atom above another structure of this formula, a measured one (COD 2107242) in space group P2_1/c."]}, "run_times": {"this_property": ["r²SCAN DFPT Γ-point phonons, permittivity and Born charges with their ground state (7 atoms, 147 k-points, further k-points of its own for the field's response): 16 s on 16 vCPUs (AMD EPYC).", "r²SCAN single point with band energies, 2 runs (7 atoms, 100 k-points): 8 s (bands at 49 k-points) and 11 s (bands at 99 k-points) on 4 vCPUs (AMD EPYC).", "Together these used 5.5 vCPU-minutes."]}}